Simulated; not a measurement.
{"formula": "C16H14Cu2I2S2", "space_group": "P-1", "property": "refractive index and optical absorption", "method": {"name": "r²SCAN+rVV10 by independent particles, moved to HSE06's gap, without excitons, local fields, phonons or spin–orbit coupling", "program": "dft", "known_error": "In our tests on 54 crystals with direct gaps over 1.2 eV, it missed the refractive index measured below the gap by 3% on average, while Abbe numbers were about a quarter too high, and absorption near the edge was often only half the measured."}, "notes": ["Local fields, which are strong in a molecule or a molecular ion, would lower the index most along its bonds, and can halve the birefringence. If p, d or f levels of I form a band edge, spin–orbit coupling mixes them, which can brighten a weak or forbidden transition, though not one that parity forbids, and can shrink the spread between polarisations.", "The onsets share the error of HSE06's gap. In our tests on 80 compounds of Cu or Ag, HSE06 missed the measured gap by 0.35 eV on average, and was usually too narrow.", "Coordinates of k are in the reciprocal axes of the conventional cell.", "The remaining notes are on the crystal's structure and ground state.", "r²SCAN binds monovalent Cu in halides too weakly against divalent Cu and the metal, by 0.3 to 0.5 eV for each Cu atom in our tests against measurement. So it makes the real CuCl, CuBr and CuI unstable, and halides with less Cu too stable.", "r²SCAN+rVV10 puts Cu's and Ag's filled d levels too high, so such a compound's gap is typically 0.6 to 1.1 eV too narrow, and can close."], "caution": "Some of these results are doubtful; see the notes after them.", "values": {"refractive_index_at_long_wavelengths": 1.92, "electronic_permittivity": 3.69, "refractive_index_at_589_nm": 1.98, "refractive_index_at_589_nm_by_polarisation": {"at 4° from a": 1.9, "at 21° from c": 2.01, "nearly perpendicular to the ac plane": 2.04}, "birefringence_at_long_wavelengths": 0.127, "birefringence_at_589_nm": 0.146, "abbe_number": 20, "onset_of_direct_absorption_at_1_per_μm_eV": 3.77, "onset_above_band_gap_eV": 0.07, "onset_of_direct_absorption_at_10_per_μm_eV": 4.05, "direct_absorption_at_589_nm_per_μm": 0, "efficiency_of_an_ideal_solar_cell_0.5_μm_thick_by_direct_absorption_percent": 0.3}, "structure": {"cell": {"a": 7.207, "b": 12.158, "c": 12.431, "alpha": 116.9, "beta": 106.69, "gamma": 95.01}, "sites": [["Cu", "2i", 0.0913, 0.4863, 0.0974], ["Cu", "2i", 0.399, 0.3866, 0.9472], ["C", "2i", 0.0094, 0.5152, 0.4615], ["C", "2i", 0.0334, 0.5485, 0.3679], ["C", "2i", 0.0495, 0.1819, 0.1606], ["C", "2i", 0.0913, 0.8996, 0.6173], ["C", "2i", 0.1251, 0.3139, 0.2385], ["C", "2i", 0.1282, 0.8957, 0.5121], ["C", "2i", 0.1664, 0.102, 0.1784], ["C", "2i", 0.2058, 0.997, 0.7426], ["C", "2i", 0.2807, 0.9897, 0.5327], ["C", "2i", 0.3168, 0.3654, 0.3339], ["C", "2i", 0.357, 0.1527, 0.2743], ["C", "2i", 0.3609, 0.0896, 0.7631], ["C", "2i", 0.3984, 0.0863, 0.6575], ["C", "2i", 0.4312, 0.2843, 0.3513], ["C", "2i", 0.4491, 0.1718, 0.028], ["C", "2i", 0.4855, 0.0515, 0.011], ["H", "2i", -0.0289, 0.828, 0.6028], ["H", "2i", 0.0712, 0.3967, 0.651], ["H", "2i", 0.1012, 0.8572, 0.9119], ["H", "2i", 0.0354, 0.8224, 0.4141], ["H", "2i", 0.108, -0.0007, 0.1185], ["H", "2i", 0.1843, 0.6048, 0.3982], ["H", "2i", 0.1747, 0.9983, 0.8229], ["H", "2i", 0.2928, 0.1738, 0.0145], ["H", "2i", 0.3071, -0.0113, 0.4507], ["H", "2i", 0.378, 0.4676, 0.3933], ["H", "2i", 0.4477, 0.0904, 0.2883], ["H", "2i", 0.4185, 0.6757, 0.5763], ["H", "2i", 0.4584, 0.7487, 0.8755], ["H", "2i", 0.5183, 0.1589, 0.6735], ["S", "2i", 0.0301, 0.5909, 0.7942], ["S", "2i", 0.4788, 0.7858, 0.0806], ["I", "2i", -0.0025, 0.7012, 0.1398], ["I", "2i", 0.5052, 0.459, 0.8011]], "relaxed_in": "r²SCAN+rVV10", "starting_structure": "a measured one from the Crystallography Open Database"}, "ground_state": {"method": "r²SCAN+rVV10", "program": "dft", "energy_above_hull_meV_per_atom": 194, "magnetic_order": "none"}, "notes_on_the_results": {"notes": ["Every transition is moved up by 1.09 eV, which makes the least direct gap 3.74 eV, as in HSE06. The band gap in HSE06 is 3.69 eV, and without phonons nothing is absorbed between the two.", "The transition across r²SCAN+rVV10's least direct gap, at the zone-boundary point k = (0.5, −0.5, 0), is weak: its Kane energy 2|p|²/m is 0.03 eV, as a mean over polarisations. The first transition at that point whose mean Kane energy is 1 eV or more lies 1.90 eV higher.", "Some polarisation reaches 1 per μm at 3.75 eV, and at 3.91 eV all of them do, a spread of 0.16 eV. The first polarisation lies at 37° from b and the last at 40° from a, 78° apart.", "Up to 11 eV, the mean ε₂, smoothed by 0.1 eV, has peaks of 2.0 at 4.6 eV and 6.1 at 6.2 eV.", "Spin–orbit coupling, which is left out, narrows the least direct gap by 0.13 eV, and may move the onsets by as much.", "The remaining notes are on the crystal's structure and ground state.", "Its volume ends 5% smaller than in the measured structure from which it began."]}, "run_times": {"this_property": ["HSE06 single point with band energies (72 atoms, 8 k-points, bands at 4 k-points): 67 s on 32 vCPUs (Intel Xeon).", "r²SCAN+rVV10 single point with independent-particle optics (72 atoms, 24 k-points, 361 bands, k·p interpolation between the k-points): 90 s on 16 vCPUs (Intel Xeon).", "r²SCAN+rVV10 single point with independent-particle optics (72 atoms, 24 k-points, 1 k-point for the optics, 108 empty bands): 1.7 min on 16 vCPUs (Intel Xeon).", "Together these used 87 vCPU-minutes."]}}